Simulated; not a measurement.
{"material": "amorphous Ge₁₆As₁₁Se₇₃", "nominal_atomic_percent": {"As": 11.0, "Ge": 16.0, "Se": 73.0}, "how_its_cells_were_made": "A learned potential (a NEP) cooled 6 melts of about 100 atoms (starting temperature 1200 K) at 0.7 K/ps, under 0.3 GPa, and another, PET-MAD, annealed them. VASP, in r²SCAN+rVV10 without spin, then relaxed each glass's atoms and volume at 0 K. The melts were cooled under a load, which was chosen to bring six trial glasses near their measured densities. So fast a quench leaves more disorder than a real glass has, and the composition may really crystallise or unmix.", "cell": "Number 4 of 6. One cell's values scatter about the glass's.", "atoms_in_the_cell": {"As": 12, "Ge": 16, "Se": 74}, "structure": {"method": "A learned potential's quench, last relaxed in r²SCAN+rVV10 by our DFT code.", "cubic_cell_side_angstrom": 14.485, "positions_angstrom": {"As": [[3.58, 8.74, 6.42], [8.51, 1.26, 3.09], [6.11, 7.46, 3.78], [13.13, 2.72, 8.11], [13.31, 13.71, 3.72], [3.96, 0.83, 8.0], [2.29, 7.59, 0.63], [0.48, 2.9, 4.82], [7.68, 4.25, 4.06], [8.95, 12.26, 3.86], [8.15, 9.05, 0.16], [10.63, 6.68, 0.18]], "Ge": [[11.66, 10.5, 3.7], [3.98, 14.09, 0.39], [10.4, 0.68, 0.09], [9.82, 7.39, 4.58], [0.43, 6.25, 6.01], [0.98, 4.56, 13.15], [13.48, 8.28, 9.15], [2.68, 12.79, 10.71], [0.9, 0.57, 9.57], [6.86, 1.67, 6.22], [10.28, 13.43, 11.49], [10.64, 8.58, 8.16], [12.16, 3.94, 14.29], [3.97, 11.79, 7.36], [0.8, 8.02, 12.37], [9.03, 11.94, 9.03]], "Se": [[8.08, 12.59, 11.09], [5.24, 3.33, 0.3], [2.48, 4.06, 4.19], [2.03, 10.44, 7.17], [10.33, 11.16, 5.54], [11.58, 8.7, 13.77], [3.08, 3.98, 12.16], [1.5, 5.24, 0.88], [0.54, 8.38, 4.88], [1.03, 0.0, 3.01], [11.15, 12.97, 9.3], [3.8, 13.8, 6.11], [3.38, 6.62, 9.5], [10.02, 14.36, 4.33], [11.93, 1.32, 6.51], [2.52, 0.59, 11.31], [10.25, 11.35, 2.03], [14.4, 6.25, 8.35], [14.13, 6.03, 11.87], [5.22, 10.83, 1.08], [9.5, 9.04, 12.63], [0.83, 12.7, 9.21], [1.72, 1.84, 7.78], [6.37, 7.68, 13.7], [6.44, 0.54, 4.17], [7.06, 11.14, 14.09], [6.5, 5.8, 5.47], [1.93, 12.91, 14.37], [2.83, 11.5, 12.72], [12.61, 9.76, 7.49], [10.12, 6.7, 6.82], [7.69, 12.7, 7.2], [8.06, 3.45, 10.31], [0.38, 9.56, 10.62], [13.89, 11.37, 3.74], [3.4, 1.87, 0.91], [2.73, 4.37, 9.88], [11.12, 3.86, 8.72], [8.58, 9.67, 8.5], [7.08, 6.64, 10.45], [13.23, 1.35, 10.08], [5.44, 10.3, 6.27], [6.58, 1.32, 12.97], [0.09, 2.11, 2.57], [6.75, 6.18, 1.82], [5.08, 12.88, 2.18], [11.24, 12.1, 13.24], [9.77, 5.32, 3.43], [13.33, 13.92, 6.17], [7.08, 0.27, 8.16], [0.27, 8.82, 0.06], [6.49, 8.66, 11.53], [4.52, 5.39, 1.41], [3.1, 7.68, 12.86], [2.56, 5.21, 6.22], [6.09, 2.39, 10.8], [2.74, 8.46, 4.14], [8.67, 3.16, 6.01], [8.34, 14.35, 1.07], [10.99, 2.57, 1.36], [11.43, 7.66, 10.18], [5.56, 6.6, 8.67], [8.03, 8.87, 4.08], [10.61, 5.01, 12.86], [9.55, 2.03, 8.94], [4.92, 2.79, 6.97], [14.0, 2.7, 13.44], [12.63, 5.78, 1.2], [10.14, 1.19, 12.25], [5.35, 13.81, 12.91], [11.89, 8.14, 3.63], [12.31, 13.76, 0.03], [4.69, 12.1, 9.62], [13.42, 4.78, 4.88]]}}, "density": {"method": "The volume that VASP's r²SCAN+rVV10 gave after the learned potential's quench.", "known_error": "It was about 4% under the measured density in 32 chalcogenide glasses and films.", "g_per_cm3": 4.32}, "thermal_conductivity": {"method": "Calculated by the harmonic theory of Allen and Feldman, in r²SCAN+rVV10 without spin, by our plane-wave PAW DFT code. That relaxed the cell's atoms again at its volume, to 0.003 eV/Å, and found its force constants by perturbation theory, at 300 eV and Γ. They were interpolated to 4×4×4 wavevectors, with the long-ranged forces of the Born charges. A mode's diffusivity sums its couplings to the others by the heat flux, and we gave that sum's delta function a Gaussian's standard deviation of 0.37 meV, which is four spacings of the lower half of the modes. The modes have Bose–Einstein statistics, and the structure is frozen at every temperature. Anharmonicity, the long free paths of sound waves, any electrons' heat and a film's interfaces are left out.", "known_error": "It usually reads low, and it failed its check on changes. For about 35 chalcogenide glasses and films at room temperature, it gave a median of about 0.75 of the measured value, and 0.6 to 1.15 for eight in ten. Most bulk selenides read about 0.7, as did Ge₂Sb₂Te₅, the best-measured film, while one laboratory's films and two Te-rich glasses mostly read high. It followed the changes among bulk Ge–Ga–Se glasses, but among like tellurides it did worse than assuming none. Other temperatures are unchecked, and many such glasses soften or crystallise below 600 K.", "at_300_k_w_per_m_k": 0.138, "along_x_y_and_z_at_300_k_w_per_m_k": [0.126, 0.159, 0.13], "by_temperature_w_per_m_k": {"100 K": 0.125, "150 K": 0.132, "200 K": 0.136, "250 K": 0.137, "300 K": 0.138, "400 K": 0.139, "500 K": 0.14, "600 K": 0.14}}, "dielectric_response": {"method": "Perturbation theory in r²SCAN+rVV10 by our DFT code, on one shifted k-point, with the ions' part from the harmonic modes at Γ. One soft mode can dominate that part in a cell.", "known_error": "These weren't checked against measurements, and defect levels in a quenched cell's gap can inflate them. In 99 chalcogenide cells the electronic constant was a median 6% above that of a method in VASP, and the static one 9%. In this cell, the program warned that the k-points may be too few for this response.", "electronic_dielectric_constant": 7.12, "static_dielectric_constant": 9.25, "mean_born_charges_e": {"As": 1.7, "Ge": 2.44, "Se": -0.8}}, "run_times": ["r²SCAN+rVV10 relaxation, perturbation theory with a field and Allen–Feldman sums in our DFT code (102 atoms): 1,233 s on 16 vCPUs (AMD EPYC)."]}